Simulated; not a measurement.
{"formula": "Ti2NiPt", "space_group": "Pmmn", "property": "orbital make-up of the electronic states", "method": {"name": "r²SCAN, with Löwdin's projections of the states", "program": "our DFT code", "known_error": "In our tests on 61 crystals, our DFT code and VASP agreed within 0.05 eV on a centre and 1 point on a share nine times in ten, but another choice of orbitals often changes a share by 10 to 60% of itself, and typically moves a centre by 0.1 eV, or by 0.3 for an early metal's d and 0.7 for a metal's p."}, "notes": ["Our DFT code projects the states on free atoms' orbitals, made orthogonal by Löwdin's method, and our own script averages over energy, so counts and shares are approximate.", "A shell's centre is the mean energy of the middle 80% of its filled states, over all its element's atoms, and its marks are the means around their 10% and 90% points. Its count includes its share of the bonds, so a formally empty shell has one too.", "Energies are from the Fermi level, and states are counted down to −12 eV, or −17 for Ti 3d. A shell may have gaps between its marks, so its centre is a mean and needn't be a level. Weight in a distant band can pull a mark far out, and the centre too.", "Densities of states are of both spins, and are converged to about 5%, except beside narrow peaks and in dips. Those at the Fermi level are averaged over about 0.1 eV, so beside a steep edge they take in its tail.", "The rest of the states lies in shells that aren't named, such as most elements' outer s, or in no orbital, as between the atoms. Most metals' empty p shells aren't projected on, so their neighbours' counts and shares take in part of that weight.", "These states are calculated without spin–orbit coupling, which would split Pt 5d."], "structure": {"origin_choice": 2, "cell": {"a": 2.998, "b": 4.134, "c": 9.63}, "sites": [["Ti", "2a", 0.25, 0.25, 0.0986], ["Ti", "2b", 0.25, 0.75, 0.3893], ["Ni", "2a", 0.25, 0.25, 0.8443], ["Pt", "2b", 0.25, 0.75, 0.6676]], "relaxed_in": "r²SCAN", "starting_structure": "a calculated one from the Alexandria database"}, "values": {"filled_shells": {"Ti 3d": {"electrons_per_atom": 2.9, "centre_eV": -2.2, "lower_mark_eV": -5.2, "upper_mark_eV": -0.3}, "Ni 3d": {"electrons_per_atom": 8.8, "centre_eV": -2.35, "lower_mark_eV": -3.6, "upper_mark_eV": -1.5}, "Pt 5d": {"electrons_per_atom": 8.9, "centre_eV": -4.56, "lower_mark_eV": -5.7, "upper_mark_eV": -2.5}}, "states_at_the_fermi_level_per_eV_per_atom": 0.42, "mean_states_per_eV_per_atom_in_ranges_from_the_fermi_level": {"−1.5 to 0 eV": 0.71, "−0.3 to 0 eV": 0.63, "0 to 0.3 eV": 0.54, "0 to 1.5 eV": 1.22}, "shares_at_the_fermi_level_percent": {"Ti 3d": 57, "Ni 3d": 12, "Pt 5d": 7, "the rest": 23}, "states_at_the_fermi_level_per_eV_per_atom_of_its_element": {"Ti 3d": 0.48, "Ni 3d": 0.2, "Pt 5d": 0.12}}, "ground_state": {"method": "r²SCAN", "program": "our DFT code", "energy_above_hull_meV_per_atom": 45, "magnetic_order": "none"}, "notes_on_the_results": {"notes": ["Within 1.5 eV of the Fermi level the density of states, per eV and atom and averaged over about 0.1 eV, is highest (1.71) at +1.10 eV. Within 1.5 eV of the Fermi level it is lowest (0.41) at +0.05 eV.", "The remaining notes are on the crystal's structure and ground state.", "The crystal's relaxation began in space group P2_1/m with 8 atoms in the primitive cell, and ended within 0.03 Å of the higher symmetry of space group Pmmn."]}, "run_times": {"this_property": ["Our DFT code, r²SCAN single point with density of states (8 atoms, 432 k-points, 2,464-point k-mesh for the density of states): 37 s on 16 vCPUs (AMD EPYC)."]}}